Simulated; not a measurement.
{"film": "Mo5Si3", "face": "Mo₅Si₃(110)", "precursor": "MoCl5", "co_reactants": ["SiH4"], "about": "A calculated cycle of thermal atomic layer deposition (ALD), in growth on one face of the film itself, so it says nothing of nucleation on another material. Its values are calculated, and use a measurement only where they say so. The precursor and the process may never have been tried, and volatility wasn't calculated. * marks an adsorbed species, (g) a gas and (s) a solid. Formulas show which atoms are joined, and no multiple bonds.", "caveat": "In rev-vdW-DF2's tests of this slab with Cl, CO and an adatom, a finer k-mesh than the energies' moved an energy of adsorption by up to 0.01 eV (0.7%), a wider cell (where the site was the same) by 0.010 eV (0.5%), and more held layers by 0.11 eV (5.8%), where the percentages are of those energies' mean size.", "series": ["Thermal ALD on Mo₅Si₃(110) with SiH4, in which the metal's precursor changes", "Thermal ALD on Mo₅Si₃(110) from MoCl5, in which the co-reactant changes", "Thermal ALD from MoCl5 and SiH4, in which the film or its face changes"], "conditions": "MoCl5 at 10 Pa for 2 s, then SiH4 at 100 Pa for 10 s, each followed by 5 s in vacuum.", "method": {"slab": "The slab was cut from the crystal at rev-vdW-DF2's lattice (a = 9.661, c = 4.905 Å), and is 6.8 Å thick, with its lowest 39% of atoms held and Si outermost. In rev-vdW-DF2 it had the lowest surface energy of 18 endings of 3 low-index faces that aren't polar, each in its smallest cell, at chemical potentials midway between those of the film's equilibria with its two neighbouring solids.", "dft": "Plane-wave PAW DFT in our DFT code. Each adsorbed fragment and each step was calculated alone on a slab about 11 to 14 Å wide. Learned potentials proposed poses and paths, and rev-vdW-DF2 gave the structures and the adsorbates' harmonic vibrations. r²SCAN+rVV10, optB88-vdW and RPBE are single points on those. optB88-vdW is close kin to rev-vdW-DF2, so their agreement shows little. RPBE has no dispersion, and can leave a molecule unbound on those structures, which acts as a false barrier to its landing, so its kinetics means little for bulky precursors.", "network": "The steps were listed by rule: the loss of each ligand, the scissions of small fragments, chosen transfers of H and of ligands, and the ways to volatile products. A step outside that list may be faster. A metal complex or silane that any of our cycles doses is taken only in the pose in which it lands, even where a step makes it on the face. Some have a form that is lower by 0.2 to about 2 eV, so such a step can be far too slow.", "rates": "Harmonic transition-state theory, on the adsorbates' own modes less a saddle's lowest, with those under 50 cm⁻¹ raised to that, and ideal gases with their full entropy. There's no tunnelling, and equivalent paths count once. Diffusion and a molecule's landing in its adsorbed state are assumed to have no barrier. An atom joins or leaves a solid, with no barrier, as a bare adatom. On a flat face a lone one usually lies well above the solid, so the last ligand may leave more easily at a real step or island. A metal atom can also do so with one of the face's O, as at a kink, and in a further run with one halogen. Either can give etching, which may or may not be real. Where DFT's layers of a compound film's own elements, or of Al or Zn, gather into islands, atoms also pass straight between those and the solids, which can speed etching as well as growth, though a step's values are a lone adatom's. Other atoms first have to leave theirs.", "simulation": "Our own mean-field rate equations, with 15 sites a nm² and nothing fitted to measurements, ran from the clean face for up to 100 cycles. Residues can go on building up for thousands, so even a growth that isn't marked as still changing may later fall, or stop. By-products never return, one with a metal, Si or B but no C or H leaves no faster than its vapour pressure in that functional allows (where it isn't also a reactant, and the calculated solids and 100 Pa of O2 can make it up; RPBE's is often many powers of ten above the others', and can give false etching), and the face keeps its structure. In a cycle, residues stay on top and block the face, and a solid that their chemical potentials favour is only noted. The precursor was also run by itself, on the steps that all its cycles on this face share, and once more with its metal's carbides, nitrides, oxides and phosphides free to grow and one atomic layer of the film within reach. Any carbon of its own can also become graphite, with no barrier, in a third such run, and in no other. In those three its own O, and its N except on a nitride, are crowded as its other fragments are. No other solid has a surface of its own, so the model can miss the growth of an oxide that ends a real window. The cycles ended sooner only where they repeated exactly, or were very slow to integrate. Any others are marked as still changing if their deposit varied by over 5% plus 0.005 atoms a nm² in the last 30, unless they swing. A swing's mean can depend on the time steps. The metal and each calculated compound of the film's two elements can grow, with no barrier to nucleation or to mixing, though a bare metal atom reaches a compound only through its pure solid, and one atomic layer of the earlier film can react in each cycle, or in the whole of a reactant's run by itself. Many windows rest on that depth. Si or B that nothing takes up stays adsorbed, so its dose limits itself by assumption. Bare foreign adatoms that are under 1e-20 a site name no solid, unless the face also holds islands of them, or bare carbon chains.", "crowding": "A fragment's binding weakens as in DFT's layers of it, or of one with the same two or more atoms other than H, and steeply beyond the densest, which a small cell can make too sharp for a large ligand. Any other, and NH3, is raised by the layer's spreading pressure times its van der Waals footprint, and if it's volatile by at most its binding. Any attraction in DFT's layers is left out, unless single atoms gather into islands. A gas with a calculated vapour pressure counts as volatile above 1e-4 Pa, a sharp switch that can itself start or stop the growth. Only this cycle's own layers lend their curves, so another cycle on this face may crowd the same fragment differently. A molecule that may lie on top of the layer takes almost no room, so one that evaporates slowly can pile up past a layer. A metal complex's saddle is raised as its reactants are, and any other by the mean of its two sides. There are no hydrogen bonds between unlike species, so NH3 and H2O are hindered too much. In 5678 of our rev-vdW-DF2 calculations of a fragment or a saddle in a layer of another, made after this rule was chosen, the mean rise was 0.52 eV, and 0.80 eV by this rule, whose mean error was 0.50 eV (77% of the rises' mean size). 40% of those layers were of O, CO, Cl or F, and 75% on pure metals. A full layer can jam, since a step's products need their whole size in it, which can give a false lack of growth. Growth can be very sensitive to those sizes: making one residue 7% smaller cut one cycle's a hundredfold, and giving fragments that differ only in H their own sizes, in place of one, moved some onsets by over 200 K, in several functionals alike. The model also assumes that H crowds only H, that bare metal atoms crowd only each other, that a co-reactant's own O, N, halogen, Si, B, Al or Zn species crowd only each other (but for O beside a halide or oxide precursor), and that all the rest crowd each other. In DFT's layers those groups do crowd each other. The assumption stands in for a real layer's defects and for reactions on top of it, so the groups' amounts can add up to more than a real face holds. One further run has a single group."}, "checks_against_measurements": ["This model missed our pass mark against published processes (70% of each outcome right, and temperatures within 50 K, better than guessing their median and 75% in order). So did an earlier version, whose cases guided its changes. It ran at its own doses, on flat faces, and is fitted to no case, but wasn't built blind to any. Growth counted, self-limited or not, at any temperature that the paper tried, unless one foreign solid stayed favoured. The figures are rev-vdW-DF2's. Its new cases are too few for a pass. Of 6 processes that grew the metal, it grew it in 3, but all of those are just old cases with one more dose. In 6 that grew an oxide or a nitride, it grew no metal, but nothing else either. For 7 precursors, its temperatures of decomposition were a mean 219 K from the published ones (42% of the absolute temperature; +162 K with its sign), or 120 K (23%; +40 K) if their carbon can become graphite, against 85 K for guessing their median. Many of the published ones are only upper bounds, and one is disputed. On the old cases, which are no test of the changes, it grew the metal in 19 of the 24 that did (RPBE in 4, and rev-vdW-DF2 in 2 if every adsorbate crowds every other), and wrongly in 3 of the 11 that didn't. It was off by 78 K (16%; +58 K) in 18 lowest reported temperatures of growth, against 47 K for guessing, and by 267 K (50%; +255 K) in 8 of decomposition, or 126 K (24%; +37 K) with graphite, against 86 K. Temperatures outside 50 to 650 °C count as those ends, and without graphite 9 of the 15 precursors didn't decompose below 650 °C. Most of the processes that grew the metal burn the ligands of Ru, Rh or Ir, and none confirms the model's growth from a chloride, or of a silicide or an aluminide.", "The model also missed our pass mark on published processes for Co, Cu, Ni, Pt, W and four nitrides, with no silicide or aluminide among them. They were listed beforehand, but the model was then changed after runs on closely related cycles, and a few weren't calculated. In rev-vdW-DF2 it grew the metal in 13 of 15 that did (7 if every adsorbate crowds every other, and 4 in RPBE), though two of those were only a Cu precursor's own decomposition. The count stayed at 13 until more of nitrogen's steps were added, which made it 14, but that came after these results had been seen, so the gain is no test. It grew the metal in just 2 of 12 more that had been set aside as poorer tests. It grew a conducting nitride in 2 of 10 that did, and only from 450 °C. Of 28 that gave an oxide, another nitride or nothing, it wrongly grew the conductor in 11 (4 with that crowding), and nothing in 14. With O₂ or O₃ as the only co-reactant, all 12 processes of Co, Cu, Ni and W really gave oxides, but it gave the metal in 7. It was off by a mean 122 K (23% of the absolute temperature; +89 K with its sign) in 11 lowest reported temperatures of growth, most of all on the nitrides, against 79 K for guessing their median. In 11 temperatures of decomposition, many only bounds and none on Cu or Ni, it was off by 264 K (51%; +264 K), or 135 K (26%; +84 K) with graphite, against 66 K. Those figures count as 650 °C the 2 that didn't grow below that, and the 7 that didn't decompose (1 with graphite).", "Against the tabulated enthalpies of 26 whole reactions of 12 precursors (halides, carbonyls and RuO₄), for each molecule of precursor, the mean absolute error was 1.57 eV (47% of the mean size) in rev-vdW-DF2, 1.59 (47%) in r²SCAN+rVV10, 1.94 (57%) in optB88-vdW and 1.76 (52%) in RPBE. Every one was too far uphill in every method, so the methods' spread doesn't show this error. VASP repeated three of them in all but RPBE, and was a further 0.05 to 0.36 eV uphill (2% to 13% of the error). In rev-vdW-DF2, 93 differences between them of over 0.3 eV (5.1 on average) were 15% off, and 95% had the right sign. So rev-vdW-DF2 missed our pass mark (0.5 eV and 15%). For 3 that burn two precursors' ligands, the mean absolute error was 5.53 eV (8.9% of the mean size) in rev-vdW-DF2, 4.46 (7.1%) in r²SCAN+rVV10, 5.67 (9.1%) in optB88-vdW and 4.88 (7.8%) in RPBE. So rev-vdW-DF2 missed our pass mark (the same).", "Against 15 barriers of small molecules on Ru, Rh, Ir and NiAl, derived from measurements (three are those of functionals that match molecular beams, one of them RPBE), the mean absolute error was 0.41 eV (46% of the mean size) in rev-vdW-DF2, 0.50 (55%) in r²SCAN+rVV10, 0.35 (39%) in optB88-vdW and 0.16 (18%) in RPBE. On average rev-vdW-DF2 put the 7 from the gas 0.56 eV (77%) too low, the 5 splittings on the surface 0.29 eV (31%) too low and the 3 recombinations 0.28 eV (22%) too high. In rev-vdW-DF2, 29 differences between them of over 0.2 eV (0.87 on average) were 58% off, and 86% had the right sign. So rev-vdW-DF2 missed our pass mark (0.2 eV and 25%, with differences under 50% off and 85% right in sign). RPBE met it. Trends between faces are barely tested. No measured case had a halogen, a precursor or a large ligand, or was on Mo or a silicide.", "Against 9 binding energies of H, O and small molecules on Ru, Rh and Ir, derived from measurements, the mean absolute error was 0.33 eV (29% of the mean size) in rev-vdW-DF2, 0.49 (43%) in r²SCAN+rVV10, 0.33 (29%) in optB88-vdW and 0.29 (25%) in RPBE. In rev-vdW-DF2, all of them were too strong. RPBE's error is mostly that of NH₃ and two alkanes, which it binds too weakly or not at all. In rev-vdW-DF2, 7 differences between them of over 0.2 eV (0.61 on average) were 25% off, and 100% had the right sign. So rev-vdW-DF2 missed our pass mark (0.2 eV and 25%, with differences under 50% off and 85% right in sign). Trends between faces are barely tested. No measured case had a halogen, a precursor or a large ligand, or was on Mo or a compound."], "this_network": {"fragments": 26, "steps": {"with a saddle": 29, "with an estimated top": 5, "dropped, since a fragment of theirs falls apart by itself": 1}, "layers": 7}, "how_steps_are_given": "Each functional's list is the reaction energy and the barrier (electronic, in eV), and log10 of the rate constant per second at 200, 300 and 400 °C. All are for the bare face, and count from reactants that lie apart, so crowding changes them. A rate is the constant times each reactant's coverage, and a landing's is for one site at its dose's pressure. The bonds and the prefactor are rev-vdW-DF2's, and the prefactor goes with the electronic barrier at 300 °C. The lists of fastest steps rank only scissions, chosen transfers and desorption, and not additions or most other reverse steps, which may be faster.", "cycle": {"simulation": "rev-vdW-DF2's at 575 °C", "outcome": "self-limited growth, off the film's composition; a dose converts or removes nearly all of the main solid within reach, so the amounts may depend on that assumed depth", "its last cycle's balance for each Mo atom, to two figures, without traces but with side reactions, which an endless supply of gas can make huge": "65000 MoCl5(g) + 90 SiH4(g) → MoSi2(s) + 65000 MoCl4(g) + 0.14 MoCl3(g) + 16 SiCl4(g) + 72 SiCl2(g) + 32000 Cl2(g) + 180 H2(g) + 0.3 HCl(g) + 27 Cl(g)", "doubt": "For its gases to leave at 575 °C, the model's crowding has to weaken their binding: Cl2's by at least 2.1 eV and Cl's by at least 1.3 eV. On a real face they may stay, or react in another way.", "route": "One closed route along that cycle's net flows, for one unit of MoSi2. Others run beside it, so its net reaction needn't be the balance.", "net": {"reaction": "MoCl5(g) + 9/2 SiH4(g) → MoSi2(s) + 5/2 SiCl2(g) + 9 H2(g)", "electronic energy, and free energy at 200, 300 and 400 °C with each gas at 1 bar, in eV": {"rev-vdW-DF2": [-1.64, -5.33, -6.02, -6.72], "r²SCAN+rVV10": [-0.85, -4.54, -5.23, -5.94], "optB88-vdW": [-0.98, -4.67, -5.36, -6.06], "RPBE": [-1.12, -4.81, -5.49, -6.2]}, "agreement": "The functionals agree on the sign at 300 °C, where they differ by up to 0.79 eV, or 14% of its mean size.", "by_other_methods": {"about": "Enthalpy at 298 K, partly from measurement. The gases and the solid's free atoms are in each method, in Gaussians, with rev-vdW-DF2's vibrations. The atoms condense by their elements' measured enthalpies of sublimation (CRC Handbook, 2000), and a compound forms from its elements in rev-vdW-DF2. It has no spin–orbit coupling, whose lowering of a heavy atom would put deposition further downhill. No rate or simulation uses it. Against the tabulated enthalpies of 12 reductions of gaseous halides and oxides by H₂, the mean absolute error was 0.46 eV (20% of the mean size) in ωB97M-V, 0.55 (23%) in ωB97M(2) and 0.35 (15%) in CCSD(T). So ωB97M-V missed our pass mark (0.5 eV and 15%). On the 26 reactions by which the slabs' methods were checked, the mean absolute error was 0.72 eV (21% of the mean size) in ωB97M-V, 0.85 (25%) in ωB97M(2) and 0.32 (9.4%) in CCSD(T). On the 3 that burn ligands, the mean absolute error was 1.68 eV (2.7% of the mean size) in ωB97M-V, 1.68 (2.7%) in ωB97M(2) and 0.32 (2.1%) in CCSD(T) (on the 1 that gave a value). No scored case had Rh or Ir.", "enthalpy_at_25_°C_eV": {"CCSD(T)": -3.07, "ωB97M-V": -3.2, "ωB97M(2)": -2.53}}}, "doses": [{"dose": "MoCl5", "sum": "MoCl5(g) + Si* → MoCl3* + SiCl2(g)", "steps": [{"step": "MoCl5(g) → MoCl5*", "rev-vdW-DF2": [-3.91, 0.0, 3.7, 3.6, 3.6], "r²SCAN+rVV10": [-4.12, 0.0, 3.7, 3.6, 3.6], "optB88-vdW": [-3.77, 0.0, 3.7, 3.6, 3.6], "RPBE": [-1.95, 0.0, 3.7, 3.6, 3.6]}, {"step": "MoCl5* → MoCl4* + Cl*, with no saddle by assumption", "note": "Many starts of MoCl5* fell apart as they relaxed on the learned potential PET-MAD, so the simulation lets it split and rejoin with no saddle, beside any path that has one. DFT didn't test that.", "reaction_energy_eV": {"rev-vdW-DF2": -1.13, "r²SCAN+rVV10": -1.15, "optB88-vdW": -1.16, "RPBE": -1.17}}, {"step": "MoCl4* → MoCl3* + Cl*, with no saddle by assumption", "note": "Many starts of MoCl4* fell apart as they relaxed on the learned potential PET-MAD, so the simulation lets it split and rejoin with no saddle, beside any path that has one. DFT didn't test that.", "reaction_energy_eV": {"rev-vdW-DF2": -1.36, "r²SCAN+rVV10": -1.41, "optB88-vdW": -1.38, "RPBE": -1.33}}, {"step": "Cl* + Si* → SiCl*", "rev-vdW-DF2": [0.14, 1.08, 1.7, 3.7, 5.1], "r²SCAN+rVV10": [0.13, 1.22, 0.1, 2.4, 4.0], "optB88-vdW": [0.09, 1.03, 2.2, 4.1, 5.4], "RPBE": [-0.01, 0.91, 3.4, 5.1, 6.3], "bonds_at_the_saddle": "Si–Cl 2.17 Å", "log10_prefactor": 13.1}, {"step": "SiCl* + Cl* → SiCl2*", "rev-vdW-DF2": [0.33, 1.11, 1.0, 3.1, 4.5], "r²SCAN+rVV10": [0.36, 1.24, -0.3, 1.9, 3.6], "optB88-vdW": [0.3, 1.1, 1.1, 3.2, 4.6], "RPBE": [0.22, 1.1, 1.1, 3.1, 4.6], "bonds_at_the_saddle": "Si–Cl 3.04 Å", "log10_prefactor": 12.8}, {"step": "SiCl2* → SiCl2(g)", "rev-vdW-DF2": [2.56, 2.56, -9.5, -5.0, -1.8], "r²SCAN+rVV10": [2.89, 2.89, -12.9, -7.8, -4.2], "optB88-vdW": [2.55, 2.55, -9.4, -4.9, -1.7], "RPBE": [1.82, 1.82, -1.6, 1.6, 3.8], "log10_prefactor": 17.6}]}, {"dose": "SiH4", "sum": "MoCl3* + 9/2 SiH4(g) → MoSi2(s) + 3/2 SiCl2(g) + 9 H2(g) + Si*", "steps": [{"step": "MoCl3* → MoCl2* + Cl*", "rev-vdW-DF2": [-0.23, 0.62, 5.7, 6.8, 7.6], "r²SCAN+rVV10": [-0.28, 0.63, 5.5, 6.7, 7.5], "optB88-vdW": [-0.21, 0.65, 5.3, 6.5, 7.4], "RPBE": [-0.06, 0.66, 5.2, 6.4, 7.3], "bonds_at_the_saddle": "Mo–Cl 3.94 Å", "log10_prefactor": 12.3}, {"step": "MoCl2* → MoCl* + Cl*", "rev-vdW-DF2": [0.26, 1.24, 0.5, 2.8, 4.4], "r²SCAN+rVV10": [0.31, 1.38, -1.1, 1.5, 3.3], "optB88-vdW": [0.2, 1.19, 1.0, 3.2, 4.7], "RPBE": [-0.13, 0.89, 4.2, 5.9, 7.0], "bonds_at_the_saddle": "Mo–Cl 3.25 Å", "log10_prefactor": 13.7}, {"step": "SiH4(g) → SiH4*", "times": "9/2", "rev-vdW-DF2": [-1.12, 0.0, 5.2, 5.1, 5.1], "r²SCAN+rVV10": [-1.26, 0.0, 5.2, 5.1, 5.1], "optB88-vdW": [-1.0, 0.0, 5.2, 5.1, 5.1], "RPBE": [-0.52, 0.0, 5.2, 5.1, 5.1]}, {"step": "MoCl* → Mo* + Cl*", "rev-vdW-DF2": [0.59, 1.43, -3.2, -0.5, 1.4], "r²SCAN+rVV10": [0.63, 1.49, -3.7, -1.0, 1.0], "optB88-vdW": [0.61, 1.47, -3.5, -0.8, 1.1], "RPBE": [0.8, 1.59, -4.8, -1.8, 0.2], "bonds_at_the_saddle": "Mo–Cl 3.58 Å", "log10_prefactor": 12.1}, {"step": "SiH4* → SiH3* + H*, with no saddle by assumption", "times": "9/2", "note": "Many starts of SiH4* fell apart as they relaxed on the learned potential PET-MAD, so the simulation lets it split and rejoin with no saddle, beside any path that has one. DFT didn't test that.", "reaction_energy_eV": {"rev-vdW-DF2": -0.72, "r²SCAN+rVV10": -0.73, "optB88-vdW": -0.76, "RPBE": -0.71}}, {"step": "SiH3* → SiH2* + H*", "times": "9/2", "rev-vdW-DF2": [0.0, 0.61, 6.9, 7.9, 8.7], "r²SCAN+rVV10": [0.0, 0.59, 7.1, 8.1, 8.8], "optB88-vdW": [0.0, 0.64, 6.5, 7.6, 8.4], "RPBE": [0.01, 0.56, 7.4, 8.3, 9.0], "bonds_at_the_saddle": "Si–H 1.83 Å", "log10_prefactor": 13.3}, {"step": "SiH2* → SiH* + H*", "times": "9/2", "rev-vdW-DF2": [-0.3, 0.32, 9.5, 10.0, 10.4], "r²SCAN+rVV10": [-0.38, 0.19, 10.9, 11.2, 11.4], "optB88-vdW": [-0.24, 0.39, 8.8, 9.4, 9.9], "RPBE": [-0.25, 0.24, 10.3, 10.7, 10.9], "bonds_at_the_saddle": "Si–H 1.88 Å", "log10_prefactor": 12.8}, {"step": "SiH* → Si* + H*", "times": "9/2", "rev-vdW-DF2": [0.0, 0.35, 9.8, 10.4, 10.8], "r²SCAN+rVV10": [0.0, 0.4, 9.2, 9.9, 10.4], "optB88-vdW": [0.08, 0.36, 9.7, 10.3, 10.7], "RPBE": [-0.04, 0.26, 10.7, 11.2, 11.5], "bonds_at_the_saddle": "Si–H 2.01 Å", "log10_prefactor": 13.5}, {"step": "Cl* + Si* → SiCl*", "times": "3/2", "values": "as above"}, {"step": "SiCl* + Cl* → SiCl2*", "times": "3/2", "values": "as above"}, {"step": "SiCl2* → SiCl2(g)", "times": "3/2", "values": "as above"}, {"step": "2 H* → H2*", "times": "9", "note": "Its top is the highest of several saddles.", "rev-vdW-DF2": [1.01, 1.18, 2.1, 4.3, 6.0], "r²SCAN+rVV10": [1.17, 1.29, 0.9, 3.4, 5.2], "optB88-vdW": [0.96, 1.14, 2.5, 4.7, 6.3], "RPBE": [0.86, 1.11, 2.8, 5.0, 6.5], "bonds_at_the_saddle": "H–H 0.76 Å", "log10_prefactor": 14.8}, {"step": "H2* → H2(g)", "times": "9", "rev-vdW-DF2": [0.06, 0.06, 11.4, 11.4, 11.3], "r²SCAN+rVV10": [0.05, 0.05, 11.5, 11.4, 11.4], "optB88-vdW": [0.07, 0.07, 11.3, 11.2, 11.2], "RPBE": [-0.01, 0.0, 12.2, 12.0, 11.8], "log10_prefactor": 11.9}, {"step": "Mo* → Mo(s)", "reaction_energy_eV": {"rev-vdW-DF2": -1.62, "r²SCAN+rVV10": -1.6, "optB88-vdW": -1.6, "RPBE": -1.41}}, {"step": "3 Mo(s) + Si* → Mo3Si(s)", "times": "1/3", "reaction_energy_eV": {"rev-vdW-DF2": -1.43, "r²SCAN+rVV10": -1.61, "optB88-vdW": -1.33, "RPBE": -1.43}}, {"step": "1/5 Mo3Si(s) + Si* → 3/5 MoSi2(s)", "times": "5/3", "reaction_energy_eV": {"rev-vdW-DF2": -0.79, "r²SCAN+rVV10": -0.86, "optB88-vdW": -0.73, "RPBE": -0.77}}]}]}, "competing_reactions": {"fastest_steps_of_each_reactant_and_ligand": {"MoCl5*": [{"step": "MoCl5* → MoCl4* + Cl*, with no saddle by assumption", "values": "as above"}, {"step": "MoCl5* → MoCl4* + Cl*", "rev-vdW-DF2": [-1.13, 0.13, 11.6, 11.8, 12.0], "r²SCAN+rVV10": [-1.15, 0.13, 11.5, 11.8, 12.0], "optB88-vdW": [-1.16, 0.12, 11.7, 12.0, 12.1], "RPBE": [-1.17, 0.08, 12.1, 12.2, 12.3], "bonds_at_the_saddle": "Mo–Cl 2.99 Å", "log10_prefactor": 13.0}, {"step": "MoCl5* + Si* → MoCl4* + SiCl*", "note": "In DFT further bonds parted beyond its top.", "rev-vdW-DF2": [-0.99, 1.08, 1.6, 3.6, 5.0], "r²SCAN+rVV10": [-1.02, 1.15, 0.7, 2.9, 4.4], "optB88-vdW": [-1.07, 1.05, 1.8, 3.8, 5.2], "RPBE": [-1.18, 1.04, 1.9, 3.9, 5.2], "bonds_at_the_saddle": "Mo–Cl 4.17 Å, Cl–Si 2.17 Å", "log10_prefactor": 13.0}, {"step": "MoCl5* → MoCl5(g)", "rev-vdW-DF2": [3.91, 3.91, -21.5, -14.5, -9.5], "r²SCAN+rVV10": [4.12, 4.12, -23.8, -16.3, -11.1], "optB88-vdW": [3.77, 3.77, -20.0, -13.2, -8.4], "RPBE": [1.95, 1.95, -0.6, 2.8, 5.2], "log10_prefactor": 19.9}], "SiH4*": [{"step": "SiH4* → SiH3* + H*, with no saddle by assumption", "values": "as above"}, {"step": "SiH4* → SiH3* + H*", "note": "Its top isn't a converged saddle, but is held where a learned potential's was.", "rev-vdW-DF2": [-0.72, 0.2, 10.9, 11.3, 11.6], "r²SCAN+rVV10": [-0.73, 0.23, 10.6, 11.1, 11.4], "optB88-vdW": [-0.76, 0.16, 11.4, 11.7, 11.9], "RPBE": [-0.71, 0.22, 10.7, 11.1, 11.4], "log10_prefactor": 13.1}, {"step": "SiH4* → SiH4(g)", "rev-vdW-DF2": [1.12, 1.12, 4.3, 6.3, 7.6], "r²SCAN+rVV10": [1.26, 1.26, 2.8, 5.1, 6.6], "optB88-vdW": [1.0, 1.0, 5.6, 7.3, 8.5], "RPBE": [0.52, 0.52, 10.7, 11.6, 12.2], "log10_prefactor": 16.1}]}, "the_precursor_alone": {"about": "One dose and purge of the precursor on the clean face at 400 °C, in rev-vdW-DF2's simulation.", "gases_given_off_less_taken_up_per_nm2": {"MoCl4(g)": 2600, "MoCl5(g)": -2600, "Cl2(g)": 1300, "SiCl4(g)": 5.6, "Cl(g)": 0.021}, "left_on_each_nm2": {"Cl*": 7.2}, "doubt": "For its gases to leave at 400 °C, the model's crowding has to weaken their binding: Cl2's by at least 2.6 eV. On a real face they may stay, or react in another way.", "one_of_its_routes": "MoCl5(g) → MoCl4(g) + 1/2 Cl2(g)", "steps": [{"step": "MoCl5(g) → MoCl5*", "values": "as above"}, {"step": "MoCl5* → MoCl4* + Cl*, with no saddle by assumption", "values": "as above"}, {"step": "MoCl4* → MoCl4(g)", "rev-vdW-DF2": [3.63, 3.63, -19.1, -12.5, -7.9], "r²SCAN+rVV10": [3.53, 3.53, -18.0, -11.6, -7.2], "optB88-vdW": [3.48, 3.48, -17.5, -11.2, -6.8], "RPBE": [1.77, 1.77, 0.8, 3.9, 6.0], "log10_prefactor": 19.4}, {"step": "2 Cl* → Cl2(g)", "times": "1/2", "note": "No minimum was found for Cl2*, whose pieces stand for it.", "rev-vdW-DF2": [4.95, 4.95, -36.1, -27.0, -20.7], "r²SCAN+rVV10": [5.28, 5.28, -39.6, -30.0, -23.2], "optB88-vdW": [5.01, 5.01, -36.7, -27.6, -21.2], "RPBE": [4.1, 4.1, -27.1, -19.6, -14.4], "log10_prefactor": 16.5}]}, "by_thermodynamics": {"about": "Each reactant's most favourable overall reaction by itself or with the film, whatever its rate, among the calculated solids and this network's gases, by rev-vdW-DF2's free energy at 300 °C.", "MoCl5": {"reaction": "19/16 Mo5Si3(s) + MoCl5(g) → 37/16 Mo3Si(s) + 5/4 SiCl4(g)", "electronic energy, and free energy at 200, 300 and 400 °C with each gas at 1 bar, in eV": {"rev-vdW-DF2": [-2.27, -2.26, -2.26, -2.26], "r²SCAN+rVV10": [-2.4, -2.4, -2.39, -2.39], "optB88-vdW": [-2.25, -2.24, -2.24, -2.23], "RPBE": [-2.17, -2.16, -2.16, -2.16]}, "agreement": "The functionals agree on the sign at 300 °C, where they differ by up to 0.23 eV, or 10% of its mean size."}, "SiH4": {"reaction": "1/7 Mo5Si3(s) + SiH4(g) → 5/7 MoSi2(s) + 2 H2(g)", "electronic energy, and free energy at 200, 300 and 400 °C with each gas at 1 bar, in eV": {"rev-vdW-DF2": [-0.77, -1.26, -1.35, -1.44], "r²SCAN+rVV10": [-0.77, -1.25, -1.34, -1.44], "optB88-vdW": [-0.55, -1.04, -1.13, -1.22], "RPBE": [-0.56, -1.04, -1.13, -1.23]}, "agreement": "The functionals agree on the sign at 300 °C, where they differ by up to 0.22 eV, or 18% of its mean size."}}, "decomposition_in_the_gas": {"method": "Single points in Gaussian bases in our DFT code, on PBE0-D3(BJ) structures, for the single steps that a search with the learned potential OrbMol-v2 found likeliest. Saddles have transition-state theory's rates, and bonds that break without one a ceiling, from rejoining at every collision. The rates are for 10 Pa of the vapour in 100 Pa of N2, and are forward ones alone, so less is lost where the products rejoin. Surfaces, chains and routes of several steps aren't counted, and can be far faster. Against 5 measured rates of silanes' and aluminium alkyls' eliminations at high pressure, the rates were off by a mean factor of 18.1 in ωB97M-V, 19.8 in PBE0-D3(BJ) and 86.0 in r²SCAN-D4. As free-energy barriers, in ωB97M-V, 8 differences between them of over 0.2 eV (0.68 on average) were 29% off, and 100% had the right sign. So ωB97M-V missed our pass mark (tenfold, with differences under 50% off and 85% right in sign). No transition metal's rate was checked, nor the slowing at low pressure. These rates aren't in the simulation.", "MoCl5": {"fastest_at_400_°C": "MoCl5 → MoCl4 + Cl", "log10 of a ceiling on the calculated channels' forward rate per second at 200, 300 and 400 °C": {"ωB97M-V": [-2.2, 0.4, 2.0], "PBE0-D3(BJ)": [-3.7, -0.8, 1.1], "r²SCAN-D4": [-5.9, -2.4, -0.1], "ωB97M(2)": [-4.0, -1.0, 0.9], "CCSD(T)": [-3.0, -0.3, 1.5]}}, "SiH4": {"fastest_at_400_°C": "SiH4 → SiH2 + H2", "doubts": ["This molecule is one of the check's. At 837 °C and high pressure, ωB97M-V's rate for single molecules is 7.4 times too slow."], "log10 of the calculated channels' forward rate per second at 200, 300 and 400 °C": {"ωB97M-V": [-13.9, -9.4, -6.3], "PBE0-D3(BJ)": [-14.8, -10.2, -6.9], "r²SCAN-D4": [-15.2, -10.5, -7.2], "ωB97M(2)": [-14.9, -10.2, -7.0], "CCSD(T)": [-14.4, -9.8, -6.7]}}}}, "simulated_growth": {"about": "Simulated every 25 °C. Growth is the metal's atoms a nm² in the last cycle, and counts from 0.15. It's unlimited, as in chemical vapour deposition, if it's over 30 or if a dose of the precursor by itself still deposits over a quarter as much after 200 to 1,900 s of it, on the shared steps, which lack any traps or routes that this cycle's add. That deposit may then still be changing, by tenfold or more. What one reactant deposits otherwise is named at about that share, and etching is a net loss of the metal. Such rates assume an endless supply of gas. Self-limited growth needn't be saturated, since the cycle may clear the residues that stop a reactant by itself. A window is where growth is self-limited, the metal's share of the deposit is within 9 at.% of the film's, the precursor doesn't go on depositing with its residues, and no foreign solid is named. One is named only if it's favoured at the end of every dose (in unlimited growth, of the precursor's), among the elements and the incomplete set of compounds, nearly all binary, that were calculated. The face also has to hold over one atom a nm² of each of its foreign elements, even if only in whole ligands, so a solid may be favoured within a window too. Of several, the one that gains most for each of its atoms is named, though another may be more stable. All four functionals put every checked deposition from a halide, a carbonyl or RuO4 too far uphill, by about half of its enthalpy's mean size, so a lack of growth, or etching, may be false even where they agree.", "doubt": "MoCl4 leaves as fast as its vapour pressure in the model allows at 50 to 75 °C in optB88-vdW. That rate is an upper bound, and the pressure can be several powers of ten off, so any etching, onset or end of growth there is unsure. In rev-vdW-DF2 at 200 to 400 °C a dose converts or removes nearly all of the main solid in the one layer within reach, so with a deeper reach it might go on.", "rev-vdW-DF2": {"outcomes": {"50 to 175 °C": "no growth of Mo5Si3", "200 to 500 °C": "no growth of Mo5Si3; a dose converts or removes nearly all of the main solid within reach, so the amounts may depend on that assumed depth", "525 °C": "etching; a dose converts or removes nearly all of the main solid within reach, so the amounts may depend on that assumed depth", "550 °C": "no growth of Mo5Si3; a dose converts or removes nearly all of the main solid within reach, so the amounts may depend on that assumed depth", "575 to 625 °C": "self-limited growth, off the film's composition; a dose converts or removes nearly all of the main solid within reach, so the amounts may depend on that assumed depth", "650 °C": "etching; a dose converts or removes nearly all of the main solid within reach, so the amounts may depend on that assumed depth"}, "°C": [100, 150, 200, 250, 300, 350, 400], "Mo in a cycle": [0, 0, 0, 0, 0, 0, 0], "Si in a cycle": [0, 0, 0, 0, 0, 0, 0], "Mo from the precursor alone": [0, 0, 0, 0, 0, 0, 0], "at_400_°C_where_the_cycles_give_no_growth": {"left_on_each_nm2": {"Si*": 18, "Cl*": 3.0}}}, "r²SCAN+rVV10": {"outcomes": {"50 to 200 °C": "no growth of Mo5Si3", "225 to 500 °C": "no growth of Mo5Si3; a dose converts or removes nearly all of the main solid within reach, so the amounts may depend on that assumed depth", "525 to 650 °C": "etching; a dose converts or removes nearly all of the main solid within reach, so the amounts may depend on that assumed depth"}, "°C": [100, 150, 200, 250, 300, 350, 400], "Mo in a cycle": [0, 0, 0, 0, 0, 0, 0], "Si in a cycle": [0, 0, 0, 0, 0, 0, 0], "Mo from the precursor alone": [0, 0, 0, 0, 0, 0, 0], "at_400_°C_where_the_cycles_give_no_growth": {"left_on_each_nm2": {"Si*": 17, "Cl*": 3.0}}}, "optB88-vdW": {"outcomes": {"50 to 175 °C": "no growth of Mo5Si3", "200 to 500 °C": "no growth of Mo5Si3; a dose converts or removes nearly all of the main solid within reach, so the amounts may depend on that assumed depth", "525 °C": "etching; a dose converts or removes nearly all of the main solid within reach, so the amounts may depend on that assumed depth", "550 °C": "no growth of Mo5Si3; a dose converts or removes nearly all of the main solid within reach, so the amounts may depend on that assumed depth", "575 to 625 °C": "self-limited growth, off the film's composition; a dose converts or removes nearly all of the main solid within reach, so the amounts may depend on that assumed depth", "650 °C": "etching; a dose converts or removes nearly all of the main solid within reach, so the amounts may depend on that assumed depth"}, "°C": [100, 150, 200, 250, 300, 350, 400], "Mo in a cycle": [0, 0, 0, 0, 0, 0, 0], "Si in a cycle": [0, 0, 0, 0, 0, 0, 0], "Mo from the precursor alone": [0, 0, 0, 0, 0, 0, 0], "at_400_°C_where_the_cycles_give_no_growth": {"left_on_each_nm2": {"Si*": 18, "Cl*": 3.0}}}, "RPBE": {"outcomes": {"50 to 175 °C": "no growth of Mo5Si3", "200 to 400 °C": "no growth of Mo5Si3; a dose converts or removes nearly all of the main solid within reach, so the amounts may depend on that assumed depth", "425 to 650 °C": "etching; a dose converts or removes nearly all of the main solid within reach, so the amounts may depend on that assumed depth"}, "°C": [100, 150, 200, 250, 300, 350, 400], "Mo in a cycle": [0, 0, 0, 0, 0, 0, -0.064], "Si in a cycle": [0, 0, 0, 0, 0, 0, -0.038], "Mo from the precursor alone": [0, 0, 0, 0, 0, 0, -0.065], "at_400_°C_where_the_cycles_give_no_growth": {"left_on_each_nm2": {"Si*": 18, "Cl*": 1.9}}}, "rev-vdW-DF2, if every adsorbate crowds every other": {"50 to 275 °C": "no growth of Mo5Si3, with solid MoCl2 favoured", "300 to 425 °C": "no growth of Mo5Si3", "450 to 525 °C": "no growth of Mo5Si3; a dose converts or removes nearly all of the main solid within reach, so the amounts may depend on that assumed depth", "550 to 650 °C": "etching; a dose converts or removes nearly all of the main solid within reach, so the amounts may depend on that assumed depth"}, "rev-vdW-DF2, if a metal atom can join or leave the film with one halogen, as at a kink": {"50 to 175 °C": "no growth of Mo5Si3", "200 to 225 °C": "no growth of Mo5Si3; a dose converts or removes nearly all of the main solid within reach, so the amounts may depend on that assumed depth", "250 to 650 °C": "etching; a dose converts or removes nearly all of the main solid within reach, so the amounts may depend on that assumed depth"}}, "one_simulated_cycle": {"about": "Cycle 3 of rev-vdW-DF2's simulation at 575 °C, on each nm². Only the largest amounts are given.", "doses": [{"dose": "MoCl5", "gases_given_off_less_taken_up": {"MoCl5(g)": -22000, "MoCl4(g)": 22000, "Cl2(g)": 11000, "SiCl2(g)": 22, "Cl(g)": 9.1, "SiCl4(g)": 5.6, "MoCl3(g)": 0.046}, "left_after_its_purge": {"Cl*": 3.4, "MoCl3*": 0.88}, "change_in_solids": {"MoSi2(s)": -5.0, "Mo(s)": 4.4}}, {"dose": "SiH4", "gases_given_off_less_taken_up": {"H2(g)": 61, "SiH4(g)": -30, "SiCl2(g)": 1.8, "HCl(g)": 0.1}, "left_after_its_purge": {"Si*": 18, "Cl*": 2.4}, "change_in_solids": {"MoSi2(s)": 5.3, "Mo(s)": -4.4}}]}, "simulated_window_up_to_400_°C": {"rev-vdW-DF2": "none", "r²SCAN+rVV10": "none", "optB88-vdW": "none", "RPBE": "none", "agreement": "No functional has one.", "rev-vdW-DF2, if every adsorbate crowds every other": "none", "rev-vdW-DF2, if a metal atom can join or leave the film with one halogen, as at a kink": "none"}}